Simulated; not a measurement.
{"series": "Light atoms in amorphous Ru₃₇Ta₃₇N₂₆", "what_changes": "the guest", "about": "These values are gathered from the members' own records, and the series may have further members that aren't given here. A pair of members is compared in the methods that have both. The methods disagree on it if two put it in opposite orders, each by more than any stated margin, and it's otherwise too close to tell if one is within that margin. Signs are counted likewise. A percentage is null where the mean size is within the margin. Agreement between methods doesn't show that they're right.", "quantities": [{"quantity": "the solution energy at a cell's lowest site, from the element's gas (or diamond, or α-boron), in eV", "methods_and_checks": ["Plane-wave PAW DFT in VASP 6.6.1, as means over periodic cells of 100 to 120 atoms that learned potentials quenched. The learned potential PET-MAD-S 1.6 mapped the guest's sites and hops. r²SCAN chose among them, and relaxed the lowest site and the highest saddle. PBEsol and RPBE are single points on those structures, scaled to their own volumes of the host, and may themselves prefer others. No value includes vibrations, and the search can miss a lower site or chain. Between the cells of one glass, the activation energy of diffusion has a standard deviation of about 15%. The solution energy's is 0.06 eV for H in alloys and 0.2 eV in nitrides and carbides (of a typical 0.4 eV), 0.2 to 0.3 eV for N, O and F (about 10%), 0.3 to 0.4 eV for B, C and Cl (35 to 50%), and 0.2, 0.45 and 0.7 eV for He, S and Ar (about 20%). Br's is 0.7 eV, as large as its typical value. A smaller difference between two hosts may be chance. This sort of case hasn't been checked against measurements. For H in metallic glasses, the same calculation mostly gave barriers that were too high, by 30 to 80%, and too low a D."], "members": [{"member": "H", "r²SCAN": -0.32, "PBEsol": -0.45, "RPBE": -0.14}, {"member": "C", "note": "Its record lists doubts.", "r²SCAN": -0.38, "PBEsol": -0.45, "RPBE": -0.36}, {"member": "N", "note": "The chain is one on which the added N atom itself travels. Trading places with the host's own N wasn't searched, and may be easier. Its record lists doubts.", "r²SCAN": -1.27, "PBEsol": -1.38, "RPBE": -0.72}, {"member": "O", "note": "Its record lists doubts.", "r²SCAN": -3.43, "PBEsol": -3.31, "RPBE": -2.73}, {"member": "F", "note": "Its record lists doubts.", "r²SCAN": -3.45, "PBEsol": -3.08, "RPBE": -2.72}, {"member": "Cl", "note": "The mean activation energies are over only 2 of the 3 cells. Its record lists doubts.", "PBEsol": -0.4, "RPBE": 0.27}]}, {"quantity": "the activation energy of permeation: the highest saddle on the lowest endless chain, from the element's gas (or diamond, or α-boron), in eV", "methods_and_checks": ["Plane-wave PAW DFT in VASP 6.6.1, as means over periodic cells of 100 to 120 atoms that learned potentials quenched. The learned potential PET-MAD-S 1.6 mapped the guest's sites and hops. r²SCAN chose among them, and relaxed the lowest site and the highest saddle. PBEsol and RPBE are single points on those structures, scaled to their own volumes of the host, and may themselves prefer others. No value includes vibrations, and the search can miss a lower site or chain. Between the cells of one glass, the activation energy of diffusion has a standard deviation of about 15%. The solution energy's is 0.06 eV for H in alloys and 0.2 eV in nitrides and carbides (of a typical 0.4 eV), 0.2 to 0.3 eV for N, O and F (about 10%), 0.3 to 0.4 eV for B, C and Cl (35 to 50%), and 0.2, 0.45 and 0.7 eV for He, S and Ar (about 20%). Br's is 0.7 eV, as large as its typical value. A smaller difference between two hosts may be chance. This sort of case hasn't been checked against measurements. For H in metallic glasses, the same calculation mostly gave barriers that were too high, by 30 to 80%, and too low a D."], "members": [{"member": "H", "r²SCAN": 0.47, "PBEsol": 0.32, "RPBE": 0.57}, {"member": "C", "note": "Its record lists doubts.", "r²SCAN": 1.72, "PBEsol": 1.61, "RPBE": 1.56}, {"member": "N", "note": "The chain is one on which the added N atom itself travels. Trading places with the host's own N wasn't searched, and may be easier. Its record lists doubts.", "r²SCAN": 0.92, "PBEsol": 0.71, "RPBE": 1.29}, {"member": "O", "note": "Its record lists doubts.", "r²SCAN": -0.97, "PBEsol": -0.93, "RPBE": -0.45}, {"member": "F", "note": "Its record lists doubts.", "r²SCAN": -0.54, "PBEsol": -0.28, "RPBE": -0.02}, {"member": "Cl", "note": "The mean activation energies are over only 2 of the 3 cells. Its record lists doubts.", "r²SCAN": 3.78, "PBEsol": 3.4, "RPBE": 3.96}], "agreement": {"margin": 0.05, "all methods": {"on_each_member's_sign": {"agree": 5, "disagree": 0, "too_close_to_tell": 1}, "on_each_pair's_order": {"agree": 15, "disagree": 0}}, "PBEsol against r²SCAN": {"on_each_member's_sign": {"agree": 6, "disagree": 0}, "on_each_pair's_order": {"agree": 15, "disagree": 0}, "mean_difference": -0.0917, "mean_absolute_difference_as_percent_of_the_mean_size": 13.7, "mean_absolute_difference_in_changes_between_members_as_percent_of_their_mean_size": 12.9}, "RPBE against r²SCAN": {"on_each_member's_sign": {"agree": 5, "disagree": 0, "too_close_to_tell": 1}, "on_each_pair's_order": {"agree": 15, "disagree": 0}, "mean_difference": 0.255, "mean_absolute_difference_as_percent_of_the_mean_size": 22.0, "mean_absolute_difference_in_changes_between_members_as_percent_of_their_mean_size": 15.7}}}, {"quantity": "the activation energy of diffusion: the highest saddle on the lowest endless chain, over the lowest site, in eV", "methods_and_checks": ["Plane-wave PAW DFT in VASP 6.6.1, as means over periodic cells of 100 to 120 atoms that learned potentials quenched. The learned potential PET-MAD-S 1.6 mapped the guest's sites and hops. r²SCAN chose among them, and relaxed the lowest site and the highest saddle. PBEsol and RPBE are single points on those structures, scaled to their own volumes of the host, and may themselves prefer others. No value includes vibrations, and the search can miss a lower site or chain. Between the cells of one glass, the activation energy of diffusion has a standard deviation of about 15%. The solution energy's is 0.06 eV for H in alloys and 0.2 eV in nitrides and carbides (of a typical 0.4 eV), 0.2 to 0.3 eV for N, O and F (about 10%), 0.3 to 0.4 eV for B, C and Cl (35 to 50%), and 0.2, 0.45 and 0.7 eV for He, S and Ar (about 20%). Br's is 0.7 eV, as large as its typical value. A smaller difference between two hosts may be chance. This sort of case hasn't been checked against measurements. For H in metallic glasses, the same calculation mostly gave barriers that were too high, by 30 to 80%, and too low a D."], "members": [{"member": "H", "r²SCAN": 0.79, "PBEsol": 0.77, "RPBE": 0.71}, {"member": "C", "note": "Its record lists doubts.", "r²SCAN": 2.09, "PBEsol": 2.06, "RPBE": 1.92}, {"member": "N", "note": "The chain is one on which the added N atom itself travels. Trading places with the host's own N wasn't searched, and may be easier. Its record lists doubts.", "r²SCAN": 2.19, "PBEsol": 2.1, "RPBE": 2.01}, {"member": "O", "note": "Its record lists doubts.", "r²SCAN": 2.46, "PBEsol": 2.38, "RPBE": 2.27}, {"member": "F", "note": "Its record lists doubts.", "r²SCAN": 2.92, "PBEsol": 2.8, "RPBE": 2.7}, {"member": "Cl", "note": "The mean activation energies are over only 2 of the 3 cells. Its record lists doubts.", "r²SCAN": 3.41, "PBEsol": 3.25, "RPBE": 3.21}], "agreement": {"margin": 0.05, "all methods": {"on_each_member's_sign": {"agree": 6, "disagree": 0}, "on_each_pair's_order": {"agree": 14, "disagree": 0, "too_close_to_tell": 1}}, "PBEsol against r²SCAN": {"on_each_member's_sign": {"agree": 6, "disagree": 0}, "on_each_pair's_order": {"agree": 14, "disagree": 0, "too_close_to_tell": 1}, "mean_difference": -0.0833, "mean_absolute_difference_as_percent_of_the_mean_size": 3.6, "mean_absolute_difference_in_changes_between_members_as_percent_of_their_mean_size": 6.2}, "RPBE against r²SCAN": {"on_each_member's_sign": {"agree": 6, "disagree": 0}, "on_each_pair's_order": {"agree": 15, "disagree": 0}, "mean_difference": -0.173, "mean_absolute_difference_as_percent_of_the_mean_size": 7.5, "mean_absolute_difference_in_changes_between_members_as_percent_of_their_mean_size": 5.0}}}]}